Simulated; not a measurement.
{"formula": "RuAl12", "space_group": "Im-3", "property": "optical response and colour of a metal", "method": {"name": "r²SCAN", "program": "dft", "known_error": "In our tests on 21 metals, its reflectance near 633 nm missed the measured one by 4 percentage points in the median, but by 19 to 28 in copper, TiN and AuAl₂, and in an earlier test by 38 in VN."}, "notes": ["The spectrum is that of independent particles, without local fields or spin–orbit coupling. The free electrons' damping isn't calculated, but taken as 0.1 eV. The transitions between bands are smeared by 0.1 eV, and their lifetimes, which would smooth peaks and dips, are left out.", "A reflectance is a flat surface's at normal incidence, and the colour is that of its mirror reflection in daylight. They and ε are means over polarisations. The film is free-standing and has that mean ε, and the sunlight is AM1.5G. The sphere is far smaller than the wavelength, and a value for a range is a mean over photon energy.", "The lowest plasmon is taken as the first energy at which ε₁ rises through zero with an ε₂ under 2, or under 5 if that zero is sharp. The strongest peak of energy loss can lie far higher. Over 8 eV ε₁ often grazes zero, so the plasmon can be many eV wide, and another zero could have counted. Its energy hasn't been tested against measurement."], "structure": {"cell": {"a": 7.465}, "sites": [["Ru", "2a", 0, 0, 0], ["Al", "24g", 0, 0.1896, 0.307]], "relaxed_in": "r²SCAN", "starting_structure": "a calculated one from the Alexandria database"}, "values": {"unscreened_plasma_energy_of_free_electrons_eV": 5.34, "lowest_plasmon_eV": 17.02, "interband_onset_eV": null, "reflectance_percent": {"450 nm": 73, "550 nm": 71, "633 nm": 72, "650 nm": 72}, "permittivity_at_633_nm": {"ε1": -16, "ε2": 48}, "interband_ε2": {"0.5 eV": 63, "0.75 eV": 53, "1 eV": 60, "1.25 eV": 70, "1.5 eV": 57, "2 eV": 46, "3 eV": 21, "5 eV": 6.4}, "plasmonic_quality_−ε1/ε2_at_633_nm": 0.33, "colour_CIELAB": {"L*": 88, "a*": 1, "b*": -1, "C*": 1}, "sunlight_absorbed_by_an_opaque_piece_percent": 29, "daylight_through_a_10_nm_film_percent": 8, "absorption_of_a_small_sphere_in_water_um2_per_um3": {"400 to 700 nm": 6.9, "700 to 1350 nm": 2.3}, "mean_interband_ε2_from_800_to_2500_nm": 60}, "ground_state": {"method": "r²SCAN", "program": "dft", "energy_above_hull_meV_per_atom": 5, "magnetic_order": "none"}, "notes_on_the_results": {"notes": ["The mean ε₁ first rises through zero at 0.76 eV, but with an ε₂ of 60 that is too damped to count as a plasmon. The lowest zero that is sharp, or has little loss, is the plasmon at 17.02 eV.", "Up to 8 eV, the mean ε₂ of the transitions between bands has a local peak of 72 at 1.3 eV. It is already over 1 at 0.3 eV, the lowest energy that is looked at, so no onset is given. A clear window, in which it stays under 1 just above the plasmon, is looked for only where the plasmon lies under 5 eV.", "The absorption of a small sphere of it in water has no strong, clear peak between 0.5 and 5 eV, but rises to 44 μm² per μm³ by 5 eV. The sphere's plasmon needs ε₁ near −3.5 and a small ε₂."]}, "run_times": {"this_property": ["r²SCAN single point with independent-particle optics (13 atoms, 256 k-points, 68 empty bands): 2.0 min on 4 vCPUs (AMD EPYC)."]}}